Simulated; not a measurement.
{"formula": "SrZnMnF6", "space_group": "P312", "property": "band gap", "method": {"name": "HSE06, without phonons or spin–orbit coupling", "program": "dft", "known_error": "We have no test on such salts of divalent manganese, and in our tests on ten ionic halides without moments, to which it gave 4 to 6 eV, HSE06 was 1.1 to 2.6 eV narrower than the measured band gap."}, "notes": ["The least direct gap is taken within one spin.", "HSE06's band edges were sought on its k-mesh, at points where the ground state's bands lie at or near their edges, and where its own levels pointed to a narrower gap. So a place that symmetry doesn't fix is usually taken from those bands, and is only rough.", "Excitations within a partly filled d shell can absorb light far below this gap.", "Coordinates of k are in the reciprocal axes of the conventional cell.", "The remaining notes are on the crystal's structure and ground state.", "r²SCAN+U can choose the wrong magnetic order, or give one to a crystal that really has none."], "caution": "The crystal's structure or ground state is in some doubt; see the notes after the results.", "values": {"band_gap_eV": 4.76, "gap_type": "indirect", "valence_top_at": "near k = (0.66, −0.32, 0.15)", "conduction_bottom_at": "Γ", "least_direct_gap_eV": 4.83, "least_direct_gap_at": "Γ", "sizes_of_the_largest_moments_within_atomic_spheres_μB": {"Mn": 4.28}}, "structure": {"cell": {"a": 5.428, "c": 5.188}, "sites": [["Sr", "1a", 0, 0, 0], ["Zn", "1d", "1/3", "2/3", 0.5], ["Mn", "1f", "2/3", "1/3", 0.5], ["F", "6l", 0.0114, 0.3654, 0.283]], "relaxed_in": "r²SCAN+U (U = 1.7 eV on Mn)", "starting_structure": "a calculated one from the Alexandria database"}, "ground_state": {"method": "r²SCAN+U", "program": "dft", "energy_above_hull_meV_per_atom": 27, "band_gap_eV": 3.56, "magnetic_order": "ferromagnetic", "kind_of_order_is_decided_in_this_method": false}, "notes_on_the_results": {"notes": ["Both edges belong to the majority spin.", "The remaining notes are on the crystal's structure and ground state.", "The magnetic order is undecided, since the lowest states are too close to rank with confidence.", "The gap depends on the order: in r²SCAN+U and on the same k-points, another state, with opposed spins and no net moment, has a gap that is 0.17 eV wider."]}, "run_times": {"this_property": ["HSE06 single point with band energies (9 atoms, 4×4×4 k-mesh, bands at 2 k-points, spin-polarised): 39 s on 16 vCPUs (AMD EPYC)."]}}